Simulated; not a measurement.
{"formula": "SrLaMg2", "space_group": "P4/mmm", "property": "optical response and colour of a metal", "method": {"name": "r²SCAN", "program": "dft", "known_error": "In our tests on 21 metals, its reflectance near 633 nm missed the measured one by 4 percentage points in the median, but by 19 to 28 in copper, TiN and AuAl₂, and in an earlier test by 38 in VN."}, "notes": ["The spectrum is that of independent particles, without local fields or spin–orbit coupling. The free electrons' damping isn't calculated, but taken as 0.1 eV. The transitions between bands are smeared by 0.1 eV, and their lifetimes, which would smooth peaks and dips, are left out.", "A reflectance is a flat surface's at normal incidence, and the colour is that of its mirror reflection in daylight. They and ε are means over polarisations. The film is free-standing and has that mean ε, and the sunlight is AM1.5G. The sphere is far smaller than the wavelength, and a value for a range is a mean over photon energy. The dip is the lowest clear local minimum from 390 to 750 nm, and its place is only rough.", "These are the figures of the magnetic order that is given, and can change much with that order. The plasma energy and colour can be far off if the moments are false. r²SCAN misplaces the f levels of La, so the transitions from or to them are unreliable.", "The lowest plasmon is taken as the first energy at which ε₁ rises through zero with an ε₂ under 2, or under 5 if that zero is sharp. The strongest peak of energy loss can lie far higher. Over 8 eV ε₁ often grazes zero, so the plasmon can be many eV wide, and another zero could have counted. Its energy hasn't been tested against measurement."], "caution": "The crystal's structure or ground state is in some doubt; see the notes after the results.", "values": {"unscreened_plasma_energy_of_free_electrons_eV": 1.89, "least_unscreened_plasma_energy_over_polarisations_eV": 1.65, "polarisation_of_plasmon_and_onset": "along c", "lowest_plasmon_eV": 9.82, "interband_onset_eV": null, "reflectance_percent": {"450 nm": 46, "550 nm": 61, "633 nm": 53, "650 nm": 52}, "permittivity_at_633_nm": {"ε1": -2.9, "ε2": 14}, "dip_in_reflectance": {"wavelength_nm": 450, "reflectance_percent": 46}, "interband_ε2": {"0.5 eV": 84, "0.75 eV": 50, "1 eV": 30, "1.25 eV": 22, "1.5 eV": 18, "2 eV": 15, "3 eV": 8.5, "5 eV": 3.1}, "plasmonic_quality_−ε1/ε2_at_633_nm": 0.2, "colour_CIELAB": {"L*": 80, "a*": -3, "b*": 9, "C*": 9}, "sunlight_absorbed_by_an_opaque_piece_percent": 41, "daylight_through_a_10_nm_film_percent": 36, "width_of_hyperbolic_range_eV": 0.0, "absorption_of_a_small_sphere_in_water_um2_per_um3": {"400 to 700 nm": 27, "700 to 1350 nm": 7.2}, "mean_interband_ε2_from_800_to_2500_nm": 37}, "structure": {"cell": {"a": 5.794, "c": 4.056}, "sites": [["Sr", "1a", 0, 0, 0], ["La", "1c", 0.5, 0.5, 0], ["Mg", "2e", 0, 0.5, 0.5]], "relaxed_in": "r²SCAN", "starting_structure": "a calculated one from the Alexandria database"}, "ground_state": {"method": "r²SCAN", "program": "dft", "energy_above_hull_meV_per_atom": 43, "magnetic_order": "antiferromagnetic", "kind_of_order_is_decided_in_this_method": false}, "notes_on_the_results": {"notes": ["The free electrons' plasma energy is 1.89 eV (1.6 across c and 2.3 along c). The plasmon is given for light polarised along c, where the crystal conducts best. That polarisation's ε₁ first rises through zero at 0.27 eV, but with an ε₂ of 120 that is too damped to count as a plasmon. The lowest zero that is sharp, or has little loss, is the plasmon at 9.82 eV.", "For light polarised along c, the ε₂ of the transitions between bands is already over 1 at 0.3 eV, the lowest energy that is looked at, so no onset is given. A clear window, in which it stays under 1 just above the plasmon, is looked for only where the plasmon lies under 5 eV.", "The absorption of a small sphere of it in water has no strong, clear peak between 0.5 and 5 eV, but rises to 154 μm² per μm³ by 5 eV. The sphere's plasmon needs ε₁ near −3.5 and a small ε₂.", "The remaining notes are on the crystal's structure and ground state.", "Another structure of this formula, one from Alexandria in space group P4/mmm too but with its atoms arranged differently, lies 7 meV per atom below the crystal.", "The magnetic order is undecided, since the lowest states are too close to rank with confidence. Only some starts reach its moments, and DFT often gives such a metal moments that the real one lacks, so this one's may not be real."]}, "run_times": {"this_property": ["r²SCAN single point with independent-particle optics (8 atoms, 768 k-points, 384-point k-mesh for the optics, 149 bands, k·p interpolation between the k-points, spin-polarised): 2.1 min on 16 vCPUs (Intel Xeon)."]}}